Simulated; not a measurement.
{"fragment": "H", "formula": "H", "covered_by": "N*, 9 in the cell, or 5.9 a nm²", "face": "NbSi₂(10-12)", "about": "Part of a network of reactions for the thermal atomic layer deposition of NbSi2 on itself. The slab was cut from the crystal at rev-vdW-DF2's lattice (a = 4.810, c = 6.607 Å), and is 7.6 Å thick, with its lowest 52% of atoms held and Si outermost. In rev-vdW-DF2 it had the lowest surface energy, by only 1 to 3%, of 24 endings of 6 low-index faces that aren't polar, each in its smallest cell, at chemical potentials midway between those of the film's equilibria with its two neighbouring solids. In rev-vdW-DF2's tests of this slab with Cl, CO and an adatom, a finer k-mesh than the energies' moved an energy of adsorption by up to 0.006 eV (0.5%), a wider cell (where the site was the same) by 0.01 eV (1.0%), and more held layers by 0.03 eV (2.5%), where the percentages are of those energies' mean size.", "method": "Plane-wave PAW DFT in our DFT code. rev-vdW-DF2 made the structures and vibrations, from starts that learned potentials proposed, and r²SCAN+rVV10, optB88-vdW and RPBE are single points on those structures. optB88-vdW is close kin to rev-vdW-DF2, so their agreement shows little. RPBE has no dispersion, so it binds large fragments too weakly, to the slab and to each other. A star marks what is adsorbed. Energies are electronic, with no zero-point energy unless they say so. PET-MAD ran with D3 dispersion. The slab is Nb27Si60, with its lowest 45 atoms held, in a cell of 1.53 nm² by 22.5 Å, with a dipole correction. Its k-mesh is 2×2 shifted for structures and 3×3 shifted for energies, which are extrapolated from a Gaussian smearing of 0.2 eV. Each energy had a search for lower electronic states. rev-vdW-DF2's also tested for a magnet, and the other methods have spin only where it found one. In a bond or a structure the slab's atoms are marked (s) and the layer's (l), and z is from the slab's highest atom under the layer alone. Atoms count as bonded within 1.22 times the sum of their covalent radii plus 0.1 Å, and hollows of different stacking aren't told apart. Wavenumbers are with the slab held still, so by the reduced mass the stretch of a bond to one of its atoms is too low, by up to about half where that atom is much the lighter. The layer is held still too, so the stretch of a heavy atom's bond to one of its light atoms can be several times too low. The layer's copies are spectators, and whatever the equation names is added to them. Every structure has that same count, which stay whole on the slab but are arranged anew, and its energy is taken against the layer alone, as its own search arranged it, which needn't be the lowest way. What is added can squeeze the spectators into the rest of a small cell, which can cost more than on a wide face at this coverage. Only a metal atom that is added, bare or in a complex, may bond to spectators, and not if one of its ligands is their like. Any other bond to one counts as another species, and so as another step. Whether such a layer would form, or last at a process's temperature, isn't tested here.", "the_layer_alone_in_rev-vdW-DF2": {"copies_by_their_bonds": {"N to 2 Nb and 1 Si": 4, "N to 1 Nb and 2 Si": 3, "N to 1 Nb and 3 Si": 2}, "it_rebuilds_the_face": "It moves atoms of the slab by up to about 1.0 Å."}, "known_errors": ["Against 9 binding energies of H, O and small molecules on Ru, Rh and Ir, derived from measurements, the mean absolute error was 0.33 eV (29% of the mean size) in rev-vdW-DF2, 0.49 (43%) in r²SCAN+rVV10, 0.33 (29%) in optB88-vdW and 0.29 (25%) in RPBE. In rev-vdW-DF2, all of them were too strong. RPBE's error is mostly that of NH₃ and two alkanes, which it binds too weakly or not at all. In rev-vdW-DF2, 7 differences between them of over 0.2 eV (0.61 on average) were 25% off, and 100% had the right sign. So rev-vdW-DF2 missed our pass mark (0.2 eV and 25%, with differences under 50% off and 85% right in sign). Trends between faces are barely tested. No measured case had a halogen, a precursor or a large ligand, or was on Mo or a compound.", "That check is of clean faces. Among spectators only two values were checked, water's binding among O on Ru and CO's barrier to burning among O on Rh (with 0.44 of a layer, against the measured 0.5), and the mean absolute error was 0.18 eV (20% of the mean size) in rev-vdW-DF2, 0.33 (37%) in r²SCAN+rVV10, 0.18 (21%) in optB88-vdW and 0.27 (30%) in RPBE. These are too few for a pass.", "A lower arrangement may exist. A fragment that is no step's reactant has seldom had such a start.", "Of 161 random states and tops on covered faces, a search twice as long from another seed found one lower by over 0.1 eV for 29 (18%), by 1.12 eV at most, and only a higher one for 25. It found one for 1 of the 2 that had none.", "In 14 random cases with no spin in the narrower cells, VASP's r²SCAN+rVV10 gave the saddles' heights over their two ends within 0.008 eV of this program's on average (1.0% of their mean size), and 0.04 eV at worst."], "search": "The learned potential PET-MAD relaxed 118 starts, and then 64 changes to the lowest. Some were set aside, as one of the slab's atoms left its site (2 starts); it bonded to a spectator (1 start). Another learned potential relaxed the lowest again. DFT relaxed 5 of the proposed structures.", "reaction": "0.5 H2(g) → H*", "its_energy_eV": {"covered": {"rev-vdW-DF2": -0.43, "r²SCAN+rVV10": -0.54, "optB88-vdW": -0.43, "RPBE": -0.32, "range": "0.22 eV, 51% of their mean size (0.11 eV without RPBE)", "signs": "agree"}, "clean": {"rev-vdW-DF2": -0.45, "r²SCAN+rVV10": -0.54, "optB88-vdW": -0.42, "RPBE": -0.32}}, "rise_from_the_clean_face_eV": {"rev-vdW-DF2": 0.02, "r²SCAN+rVV10": 0.0, "optB88-vdW": -0.01, "RPBE": 0.0, "range": "0.03 eV, of values near zero (0.03 eV without RPBE)", "signs": "too near zero to tell"}, "in_rev-vdW-DF2": {"bonded": "H to 1 Si", "bonded_on_the_clean_face": "H to 1 Nb and 1 Si", "bonds_to_the_slab_Å": {"H1–Si(s)": [1.55]}, "bader_charge_e": -0.61, "work_function_eV": {"the_layer_alone": 4.83, "with_it": 4.8}, "wavenumbers_cm-1": "479 581 1820", "to_the_nearest_spectators_Å": ["H1–N(l) 2.71", "H1–N(l) 3.90", "H1–N(l) 4.56"], "structure_Å": "H1 0.00 0.00 0.40; Si(s) -0.96 -0.73 -0.57; N(l) 1.36 2.25 -0.25; N(l) -1.69 3.31 -0.76; N(l) 3.67 -2.62 -0.27"}, "notes_on_the_results": {"doubts": ["H*, with the layer, moves an atom of the slab by about 1.03 Å, so it doesn't simply lie on the face as that was cut."]}, "run_times": ["a search for a fragment's layers with the learned potential PET-MAD (111 atoms): 4,624 s on 16 vCPUs (AMD EPYC).", "anneals by molecular dynamics, and relaxations with a learned potential, and not DFT (96 atoms): 136 s on one shared H100.", "relaxations with a learned potential, and not DFT, 2 runs (96 to 97 atoms): 1 to 2 s each on one shared H100.", "rev-vdW-DF2 relaxation of a slab in our DFT code, 9 runs (96 to 97 atoms): 78 to 232 s each on 16 vCPUs (AMD EPYC, Intel Xeon).", "rev-vdW-DF2 single point on a slab in our DFT code, with a search for lower electronic states, 4 runs (96 to 97 atoms): 25 to 483 s each on 16 vCPUs (AMD EPYC, Intel Xeon).", "a search for a fragment's poses with the learned potential PET-MAD (88 atoms): 64 s on 16 vCPUs (AMD EPYC).", "a search for a fragment's poses among spectators with the learned potential PET-MAD (97 atoms): 840 s on 16 vCPUs (Intel Xeon).", "r²SCAN+rVV10 single point on a slab in our DFT code, with a search for lower electronic states, 2 runs (96 to 97 atoms): 190 to 235 s each on 16 vCPUs (AMD EPYC).", "optB88-vdW single point on a slab in our DFT code, with a search for lower electronic states, 2 runs (96 to 97 atoms): 80 to 105 s each on 16 vCPUs (AMD EPYC, Intel Xeon).", "RPBE single point on a slab in our DFT code, with a search for lower electronic states, 2 runs (96 to 97 atoms): 38 to 56 s each on 16 vCPUs (AMD EPYC).", "rev-vdW-DF2 force constants of an adsorbate by finite differences in our DFT code (97 atoms): 165 s on 16 vCPUs (Intel Xeon)."]}